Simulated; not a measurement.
{"formula": "Li2UI6", "space_group": "P-31c", "property": "altermagnetism and spin splitting", "method": {"name": "r²SCAN+rVV10", "program": "dft", "known_error": "Its classing of a given order agreed with a second analysis for all 137 antiferromagnets in our tests, so it is as sure as the calculated order and structure."}, "notes": ["These values belong to the calculated collinear order, which may well not be the real one, and another order would have others.", "The values leave out spin–orbit coupling.", "The remaining notes are on the crystal's structure and ground state.", "A partly filled 5f shell has several states in r²SCAN, and a calculation can end in one that is up to 0.1 eV per atom above the lowest, with another gap and another ranking of the magnetic orders.", "The moments on uranium are the spins alone, without the orbital moment, which opposes the spin and is usually as large or larger. The real moments on uranium, and their order, may be quite different, or they may vanish.", "r²SCAN puts the filled 5f levels of uranium too high and the empty ones too low, so the real gap may be much wider than r²SCAN's, as it was by 1.5 to 2 eV in our tests of three dioxides.", "With spin–orbit coupling a gap in r²SCAN+rVV10 is usually too narrow, so it needn't be nearer the real one than the gap without.", "r²SCAN+rVV10 can choose the wrong magnetic order, or give one to a crystal that really has none."], "caution": "The crystal's structure or ground state is in some doubt; see the notes after the results.", "values": {"is_altermagnet": false, "largest_spin_moment_within_a_sphere_μB": 2.08}, "structure": {"cell": {"a": 7.371, "c": 13.821}, "sites": [["Li", "2a", 0, 0, 0.25], ["Li", "2c", "1/3", "2/3", 0.25], ["U", "2d", "2/3", "1/3", 0.25], ["I", "12i", -0.0019, 0.3313, 0.6252]], "relaxed_in": "r²SCAN+rVV10", "starting_structure": "a calculated one from the Materials Project"}, "ground_state": {"method": "r²SCAN+rVV10", "program": "dft", "energy_above_hull_meV_per_atom": 0, "magnetic_order": "antiferromagnetic", "kind_of_order_is_decided_in_this_method": false}, "notes_on_the_results": {"notes": ["In the calculated order, spins are parallel out to 7.37 Å, and opposed in all of the U–U pairs at 8.12 Å and in all at 10.96 Å. The real crystal's pattern can be another.", "It isn't an altermagnet, since an inversion takes one spin's atoms to the other's, which makes the two spins' bands the same at every k-point. None of the orders that were searched is one.", "The remaining notes are on the crystal's structure and ground state.", "The magnetic order is undecided, since the lowest states are too close to rank with confidence.", "The gap depends on the order: in r²SCAN+rVV10 and on the same k-points, another state, with a net moment of 2.0 μB per formula unit, has a gap that is 0.06 eV narrower.", "A distortion to a lower symmetry strains the crystal by up to 0.3% and shifts atoms by up to 0.01 Å, which is averaged out in the structure that is given."]}}